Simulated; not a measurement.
{"formula": "KNa2BO3", "space_group": "Pmmn", "property": "point defect", "of": {"defect": "interstitial H"}, "method": {"name": "r²SCAN supercell at one k-point, searched from several starting structures in PBEsol, corrected for its size, and set against HSE06's band edges", "program": "VASP 6.6.1, with our DFT code for the band edges and the permittivity, and pydefect 0.10.1 for the correction", "known_error": "Hydrogen's levels were 0.07 eV from measured ones on average in eight semiconductors, though in wide gaps it came out deep where a shallow state is also seen; formation energies were 0.5 eV off for Schottky and Frenkel pairs, nearly all in halides, and a like calculation of neutral oxygen vacancies was 0.8 eV off."}, "notes": ["Charges from +1 to −1 were calculated, in a supercell of 56 atoms whose images lie 9.9 Å apart. There, at one mean-value k-point, away from Γ, VASP relaxed eleven defect structures with PBEsol, and then, with r²SCAN, the best at each charge that the defect held. A relaxation stops, often at its first step in the second functional, once it is predicted to gain under 4 meV more in the first or 8 meV in the second, and that gain is counted. One that runs out of steps may have up to 50 meV left. The size correction (after Kumagai and Oba) uses a static permittivity of 6.1 to 6.6 by axis.", "Only its likeliest places were calculated, so a lower one may have been missed. Only the nearest neighbours are listed, so longer bonds may be left out. HSE06 often makes so wide a gap too narrow, by a few tenths of an eV or, in the widest, by over 2 eV, so levels may lie further from one edge or both than is given, and one just inside the true gap may be missed. The edges' error also passes into the formation energies of charged states, and of those with a shallow or localised carrier.", "The remaining notes are on the crystal's structure and ground state.", "The gap in r²SCAN is typically 20 to 30% too narrow, by our tests."], "values": {"host_band_gap_eV": 4.68, "stable_charges": [1, -1], "transition_levels": [{"charges": "+1/-1", "above_valence_band_eV": 3.01, "below_conduction_band_eV": 1.67}], "formation_energy_with_fermi_level_at_valence_band_top_eV": {"+1": -0.71, "0": 3.16, "-1": 5.31}, "formation_energy_with_fermi_level_in_mid_gap_eV": 1.63, "growth_for_these_energies": {"favours_the_defect": "most", "chemical_potentials_from_elements_at_0_K_eV": {"H": -0.71}, "in_equilibrium_with": ["H₂ gas at 1000 K and 1 bar"]}}, "structure": {"origin_choice": 2, "cell": {"a": 5.581, "b": 5.983, "c": 5.55}, "sites": [["K", "2a", 0.25, 0.25, 0.0779], ["Na", "4e", 0.25, 0.5208, 0.6255], ["B", "2b", 0.25, 0.75, 0.2041], ["O", "2b", 0.25, 0.75, 0.9558], ["O", "4f", 0.5371, 0.25, 0.6648]], "relaxed_in": "r²SCAN", "starting_structure": "a measured one from the Crystallography Open Database"}, "ground_state": {"method": "r²SCAN", "program": "our DFT code", "energy_above_hull_meV_per_atom": 0, "magnetic_order": "none"}, "notes_on_the_results": {"notes": ["Aligned by the mean electrostatic potential, HSE06's valence-band top lies 0.83 eV below r²SCAN's, and its conduction-band bottom 0.20 eV above r²SCAN's, whose gap is 3.65 eV with the supercell's settings. Unless it is said below, a deep level stays put while those edges move, so its depth changes by that edge's shift.", "The level (+1/−1) takes more than one electron at once (negative U), and there the charge 0 lies 0.86 eV higher.", "At a charge of +1, it has 1 O at 0.98 Å. At a charge of −1, it has 4 Na at 2.04 to 2.29 Å and 1 K at 2.40 Å, and one O atom has moved 1.5 Å away from it.", "H₂ is taken as no richer than at 1000 K and 1 bar, and all else is at 0 K. Steam and hydrogen's other gaseous compounds are counted only as solids at 0 K, so in a crystal that hydrogen reduces easily the true formation energy is higher. With the Fermi level less than 0.71 eV above the valence-band top its energy is below zero, so it would form until it had pushed the Fermi level back."]}, "run_times": {"this_property": ["Our DFT code, r²SCAN single point (14 atoms, 54 k-points): 7 s on 4 vCPUs (AMD EPYC).", "Our DFT code, HSE06 single point (14 atoms, 36 k-points): 19 s on 16 vCPUs (AMD EPYC).", "Our DFT code, r²SCAN single point with band energies (14 atoms, 108 k-points, bands at 4 k-points): 9 s on 4 vCPUs (AMD EPYC).", "Our DFT code, r²SCAN DFPT Γ-point phonons, permittivity and Born charges with their ground state (14 atoms, 54 k-points, further k-points of its own for the field's response): 24 s on 16 vCPUs (AMD EPYC).", "pydefect, finite-size charge corrections, 11 runs: 2 s each on 4 vCPUs (AMD EPYC), summing to 22 s.", "Its runs, timed or not, include those on the perfect crystal, and any on an element, but not those behind its hull of competing phases."]}}